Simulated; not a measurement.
{"formula": "KSrCoH6", "space_group": "F-43m", "property": "point defect", "of": {"defect": "Ca on K's site"}, "method": {"name": "r²SCAN supercell at one k-point, searched from several starting structures in PBEsol, corrected for its size, and set against HSE06's band edges", "program": "VASP 6.6.1, with our DFT code for the band edges and the permittivity, and pydefect 0.10.1 for the correction"}, "notes": ["Charges from +1 to −1 were calculated, in a supercell of 72 atoms whose images lie 10.7 Å apart. There, at one mean-value k-point, away from Γ, VASP relaxed eleven defect structures with PBEsol, and then, with r²SCAN, the best at each charge that the defect held. A relaxation stops, often at its first step in the second functional, once it is predicted to gain under 4 meV more in the first or 8 meV in the second, and that gain is counted. One that runs out of steps may have up to 50 meV left. The size correction (after Kumagai and Oba) uses a static permittivity of 7.7.", "Only the nearest neighbours are listed, so longer bonds may be left out. HSE06 may make the gap of a non-magnetic compound of Co far too wide, as it does pyrite's by over 1 eV, so levels may lie nearer one edge or both than is given. The edges' error also passes into the formation energies of charged states, and of those with a shallow or localised carrier.", "The remaining notes are on the crystal's structure and ground state.", "The gap in r²SCAN is typically 20 to 30% too narrow, by our tests."], "caution": "Some of these results are doubtful; see the notes after them.", "structure": {"cell": {"a": 7.536}, "sites": [["K", "4a", 0, 0, 0], ["Sr", "4b", 0.5, 0.5, 0.5], ["Co", "4c", 0.25, 0.25, 0.25], ["H", "24g", 0.0448, 0.25, 0.25]], "relaxed_in": "r²SCAN", "starting_structure": "a calculated one, made by putting other elements into a structure from the Materials Project or the Crystallography Open Database and relaxing it with the learned potential PET-OMat"}, "values": {"host_band_gap_eV": 4.38, "stable_charges": [1, 0], "further_charges_may_be_stable": true, "transition_levels": [{"charges": "+1/0", "above_valence_band_eV": null, "below_conduction_band_eV": null}], "formation_energy_with_fermi_level_at_valence_band_top_eV": {"+1": -3.77, "0": null}, "formation_energy_with_fermi_level_in_mid_gap_eV": -1.58, "growth_for_these_energies": {"chemical_potentials_from_elements_at_0_K_eV": {"Ca": -1.02, "K": -0.05}, "in_equilibrium_with": ["elemental Co", "solid KH from the Materials Project", "solid Ca₂CoH₆ (structure by analogy)", "solid Sr₂CoH₆ (structure by analogy)"]}, "unpaired_electrons": {"+1": 0, "0": 1}}, "ground_state": {"method": "r²SCAN", "program": "our DFT code", "energy_above_hull_meV_per_atom": 0, "magnetic_order": "none"}, "notes_on_the_results": {"notes": ["Aligned by the mean electrostatic potential, HSE06's valence-band top lies 1.50 eV below r²SCAN's, and its conduction-band bottom 0.50 eV above r²SCAN's, whose gap is 2.37 eV with the supercell's settings. Unless it is said below, a deep level stays put while those edges move, so its depth changes by that edge's shift.", "It isn't known whether the defect can turn negative.", "At a charge of +1, it has 12 H at 2.54 Å and 4 Co at 3.11 Å, where K had 12 H at 2.69 Å and 4 Co at 3.26 Å. At a charge of 0 the defect has the localised electron. 49% of its orbital is on one Co, with 10% on another Co, 5.1 Å away. The first Co's 6 bonds to H, of 1.55 Å, lengthen by between 0.00 and 0.10 Å.", "By these energies the crystal can't form from H₂ at 1000 K and 1 bar (−0.71 eV for H), so the growth that needs the least of that gas is taken, whether or not it is the best.", "The following capture's numbers are only for information, and aren't settled, since the energy of one of its two charges isn't. At a charge of 0 the defect can capture a hole from the valence-band top, which frees 3.72 eV. The atoms then move, by 1.9 amu^½ Å in mass-weighted distance, and give 0.65 eV to phonons, so the emission peaks at 3.07 eV. Of that relaxation, 0.38 eV is the correction for the cell's size, mostly for the ions' polarisation beyond it. The motion and its forces are only those within the cell. By the forces that set off that motion, the phonons' mean energy is 147 meV, and so the Huang–Rhys factor is 4.4. That makes the band 0.72 eV wide at half its height in the cold, and 0.73 eV at 300 K. The two states' parabolas cross 3.7 eV up, which is the classical barrier to capture without light. Any error in HSE06's gap passes into these energies.", "At a charge of −1 the extra electrons spread widely from each of the search's usual starting structures that settled in PBEsol, whose conduction band lies too low. So four distorted starting structures were relaxed again at a k-point where that band lies 0.22 eV higher. None gave a settled structure with those electrons localised in the gap. A DX centre isn't ruled out.", "At a charge of 0 the electron is loosely trapped. In our tests such ones came out up to 1.1 eV deeper than in HSE06, so that charge's energy and levels aren't settled.", "These numbers aren't settled, and are only for information. With the Fermi level at the valence-band top, the formation energy came out at −0.05 eV at a charge of 0. A localised carrier's energy is from an orbital of the distorted cell without it, and moves with its band edge from r²SCAN to HSE06. Counted from the valence-band top, the runs put the level (+1/0) at 3.72 eV.", "With the Fermi level less than 3.77 eV above the valence-band top its energy is below zero, so it would form until it had pushed the Fermi level back."], "on_the_method": {"known_error": "Twenty donors' levels were 0.15 eV from measured ones on average, but the seven deeper than 0.1 eV were 0.4 off and the worst 1.4; formation energies were 0.5 eV off for Schottky and Frenkel pairs, nearly all in halides, and a like calculation of neutral oxygen vacancies was 0.8 eV off."}}, "run_times": {"this_property": ["Our DFT code, r²SCAN single point (9 atoms, 5×5×5 k-mesh): 6 s on 4 vCPUs (Intel Xeon).", "Our DFT code, HSE06 single point with band energies (9 atoms, 5×5×5 k-mesh, bands at 2 k-points): 15 s on 16 vCPUs (Intel Xeon).", "Our DFT code, r²SCAN single point with band energies (9 atoms, 6×6×6 k-mesh, bands at 4 k-points): 9 s on 4 vCPUs (Intel Xeon).", "Our DFT code, r²SCAN DFPT Γ-point phonons, permittivity and Born charges with their ground state (9 atoms, 5×5×5 k-mesh, further k-points of its own for the field's response): 47 s on 4 vCPUs (Intel Xeon).", "pydefect, finite-size charge corrections, 14 runs: 1 to 3 s each on 4 vCPUs (AMD EPYC), summing to 29 s.", "Its runs, timed or not, include those on the perfect crystal, and any on an element, but not those behind its hull of competing phases."]}}